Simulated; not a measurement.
{"formula": "K8Sb2Te", "space_group": "Immm", "property": "relaxed structure and formation energy", "method": {"name": "r²SCAN+rVV10", "program": "dft"}, "notes": ["A learned potential took the relaxation's first steps, and DFT finished it. No distortion of lower symmetry was looked for, except any that an order of spins or orbitals brings, so the crystal may be unstable against one.", "The values with spin–orbit coupling rest on a further run, with no atom moved. All the others leave it out.", "The hull is built from a list of measured and predicted phases of these elements, in the same method. Most of those were relaxed by a learned potential and then loosely by DFT, which in a few left the potential's cell as it was.", "A label such as K1 counts that element's sites, in the structure's order.", "The formation energy is relative to bcc K, rhombohedral Sb and trigonal Te.", "Without spin–orbit coupling, a narrow gap in r²SCAN+rVV10 of a compound of Sb, Te, Hg or Tl can be too wide as well as too narrow."], "structure": {"cell": {"a": 5.873, "b": 8.299, "c": 17.674}, "sites": [["K", "4g", 0, 0.2794, 0], ["K", "4i", 0, 0, 0.1819], ["K", "8l", 0, 0.2346, 0.3466], ["Sb", "4j", 0.5, 0, 0.3204], ["Te", "2b", 0, 0.5, 0.5]], "relaxed_in": "r²SCAN+rVV10", "before_relaxation": {"source": "a calculated one from the Alexandria database", "space_group": "Immm", "cell": {"a": 5.954, "b": 8.431, "c": 17.988}, "sites": [["K", "4g", 0, 0.2784, 0], ["K", "4i", 0, 0, 0.1839], ["K", "8l", 0, 0.235, 0.3479], ["Sb", "4j", 0.5, 0, 0.3207], ["Te", "2b", 0, 0.5, 0.5]]}}, "values": {"formation_energy_eV_per_atom": -0.727, "energy_above_hull_meV_per_atom": 2, "cohesive_energy_eV_per_atom": 2.13, "band_gap_eV": 1.02, "gap_is_direct": false, "least_direct_gap_eV": 1.04, "density_g_per_cm3": 2.64, "volume_Å3_per_atom": 39.16, "magnetic_order": "none", "formation_energy_with_spin_orbit_eV_per_atom": -0.725, "band_gap_with_spin_orbit_eV": 0.92, "least_direct_gap_with_spin_orbit_eV": 0.97, "dimensions_of_bonding": 3, "is_polar": false, "nearest_neighbours_Å": {"K–Te": 3.49, "K–K": 3.5, "K–Sb": 3.55}, "neighbours": {"K1": "7 K (1 at 3.66, 2 at 3.96 and 4 at 4.00 Å), 2 Sb at 3.66 Å and 2 Te at 3.74 Å", "K2": "8 K (2 at 3.50, 4 at 3.71 and 2 at 3.96 Å) and 4 Sb (2 at 3.82 and 2 at 4.15 Å)", "K3": "1 Te at 3.49 Å, 6 K at 3.50 to 4.00 Å and 3 Sb (2 at 3.55 and 1 at 3.68 Å)", "Sb": "12 K at 3.55 to 4.15 Å [distorted anticuboctahedron]", "Te": "8 K (4 at 3.49 and 4 at 3.74 Å) [TeK₈ cube]"}, "lowest_mixture_of_other_formulas": [{"formula": "K3Sb", "space_group": "P6_3/mmc", "share_of_atoms": 0.727, "formation_energy_eV_per_atom": -0.551, "structure_is_from": "the Materials Project"}, {"formula": "K2Te", "space_group": "Fm-3m", "share_of_atoms": 0.273, "formation_energy_eV_per_atom": -1.205, "structure_is_from": "the Materials Project"}], "energy_above_that_mixture_meV_per_atom": 2}, "notes_on_the_results": {"notes": ["Learned potentials relaxed some other structures of this formula and put them higher, and DFT didn't calculate them. The nearest is in space group I-4m2, and is estimated to lie about 100 meV per atom higher.", "The relaxed crystal is itself among the listed phases, one from Alexandria.", "No moments survive from a start with parallel spins.", "The band gap is indirect, from the zone-boundary point k = (0, 0, 1) to Γ. The least direct gap lies at Γ. Here k is in the reciprocal axes of the conventional cell."], "on_the_method": {"known_error": "On compounds with a large volume per atom in our tests, it missed measured formation enthalpies by 0.06 eV per atom and volumes by 1.7% on average. Its competing phases and elements may have used any of our builds. Put on one zero, their energies agreed within 0.13 meV per atom in nine of ten, but about one magnetic run in fifty ended in another state."}}, "run_times": {"relaxation_and_ground_state": ["The learned potential PET-MAD, first guess at the structure, which DFT may not use (11 atoms): 10 s on 4 vCPUs (AMD EPYC).", "r²SCAN+rVV10 single point, 2 runs (11 atoms): 9 s (16 k-points) and 20 s (24 k-points, spin-polarised) on 4 vCPUs (Intel Xeon).", "r²SCAN+rVV10 relaxation, 2 runs (11 atoms): 11 s (120 k-points, 2 steps) and 17 s (48 k-points, 7 steps) on 16 vCPUs (Intel Xeon).", "r²SCAN+rVV10 single point with band energies (11 atoms, 24 k-points, bands at 58 k-points): 11 s on 16 vCPUs (Intel Xeon).", "r²SCAN+rVV10 single point with band energies (11 atoms, 24 k-points, bands at 16 k-points): 20 s on 4 vCPUs (Intel Xeon).", "r²SCAN+rVV10+SOC single point with band energies (11 atoms, 16 k-points, bands at 10 k-points): 10 s on 16 vCPUs (Intel Xeon).", "Together these used 17 vCPU-minutes."]}}